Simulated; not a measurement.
{"formula": "SiSe2", "space_group": "Ibam", "property": "self-trapping of a carrier as a small polaron", "of": {"carrier": "hole"}, "method": {"name": "r²SCAN+rVV10 supercell at one k-point, searched from several distortions in PBEsol, with the carrier's self-interaction avoided by taking its energy from an orbital of the distorted, neutral cell and its forces from a run with a twentieth of it", "program": "VASP 6.6.1, with our DFT code for the permittivities", "known_error": "In 34 cases in oxides and halides, of which only three were free holes, it agreed with measurement on whether a carrier traps itself."}, "notes": ["A starting distortion around a single atom was calculated for Se, and for no other element.", "The remaining notes are on the crystal's structure and ground state.", "A real form can lie above another if it is made at high pressure or temperature. DFT can also misrank two forms, as r²SCAN puts rutile above anatase, and hcp Co above bcc.", "The gap in r²SCAN+rVV10 is typically 20 to 30% too narrow, by our tests."], "caution": "The crystal's structure or ground state is in some doubt; see the notes after the results.", "values": {"trapping_energy_eV": 0.0}, "structure": {"cell": {"a": 5.999, "b": 9.57, "c": 5.849}, "sites": [["Si", "4a", 0, 0, 0.25], ["Se", "8j", 0.2146, 0.1244, 0]], "relaxed_in": "r²SCAN+rVV10", "starting_structure": "a measured one from the Crystallography Open Database"}, "ground_state": {"method": "r²SCAN+rVV10", "program": "our DFT code", "energy_above_hull_meV_per_atom": 15, "magnetic_order": "none"}, "notes_on_the_results": {"notes": ["The supercell has 48 atoms, and its images lie 11.7 Å apart. In that cell, at one mean-value k-point, away from Γ, VASP relaxed three starting distortions with PBEsol, in which none bound the hole, and then the likeliest of them with r²SCAN+rVV10. In r²SCAN+rVV10, at that k-point, the undistorted cell's highest filled orbital is 100% on Se, counting only what lies within spheres about the atoms.", "No self-trapped hole was found. From the likeliest starting structure it spread too far to count as localised in both functionals, even when the forces that it exerts on the atoms were artificially increased. So the trapping energy is given as 0. A large polaron, wider than the cell, isn't ruled out.", "The remaining notes are on the crystal's structure and ground state.", "The crystal lies 15 meV per atom above another structure of this formula, one built by analogy with a form of SiS₂, in space group P2_1/c, whose strongest bonds, judged by their lengths, form layers."]}, "run_times": {"this_property": ["Our DFT code, r²SCAN single point, 2 runs (6 atoms): 4 s (72 k-points) and 8 s (245 k-points) on 4 vCPUs (Intel Xeon 6975P-C).", "Our DFT code, r²SCAN single point with band energies, 2 runs (6 atoms, 72 k-points): 6 s (bands at 11 k-points) and 15 s (bands at 78 k-points) on 4 vCPUs.", "Our DFT code, r²SCAN DFPT Γ-point phonons, permittivity and Born charges with their ground state (6 atoms, 5×5×5 k-mesh, further k-points of its own for the field's response): 60 s on 4 vCPUs (Intel Xeon Platinum 8488C).", "pydefect, finite-size charge corrections, 2 runs: 2 s each on 4 vCPUs (Intel Xeon)."]}}